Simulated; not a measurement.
{"formula": "KMg(NH)(NH2)", "space_group": "Pnma", "property": "phonon spectrum", "method": {"name": "harmonic phonons by finite displacements in r²SCAN", "program": "The DFT code for the forces and phonopy 4.13 for the interpolation, with our own scripts for the force constants and sums", "known_error": "In our tests of r²SCAN on insulators without moments, the highest optical frequency at Γ, without any longitudinal shift, was typically 1.3% from the measured one (91 crystals) and the entropy at 298 K 1.2% (62), with nine in ten within about 6 and 4%, but one soft polar mode was 30% too low."}, "notes": ["The force constants are from frozen waves at 8 distinct wavevectors, on a superlattice that is at least 7 Å across.", "The LO–TO splitting is from Born charges and ε∞ found by perturbation theory with r²SCAN.", "On a superlattice under 10 Å across the displacements may be off by 5% or more, since it has few of the long waves on which they rest.", "The sums over the modes are given whether or not the crystal survives to each temperature, and leave out anharmonicity and thermal expansion.", "An instability between the calculated wavevectors could be missed, as could a weak one to a uniform strain.", "The Debye temperature is that of a Debye spectrum with the same mean frequency, and can lie far from the usual one, which rests on the sound waves.", "The dispersion's lines are in the reciprocal axes of the conventional cell, and run from Γ up to the wave that doubles the primitive cell. A point with * is interpolated, which is least sure for the lowest branches, and can make a real mode imaginary. At ζ = 0 the longitudinal modes have their shift for that direction. On a superlattice under 10 Å across, a low mode with * can be off by half or more, as one was in our test of HfVGe.", "Wavevectors q are in the reciprocal axes of the conventional cell.", "The remaining notes are on the crystal's structure and ground state.", "The gap in r²SCAN is typically 20 to 30% too narrow, by our tests."], "values": {"has_imaginary_modes": false, "highest_frequency_cm-1": 3522, "optical_frequencies_at_gamma_cm-1": [34, 70, 78, 80, 80, 87, 92, 102, 103, 116, 122, 122, 125, 139, 142, 144, 146, 146, 158, 159, 171, 178, 191, 208, 214, 230, 233, 265, 271, 298, 299, 305, 314, 351, 360, 365, 366, 390, 390, 391, 399, 440, 451, 472, 484, 490, 492, 492, 497, 497, 498, 498, 528, 532, 551, 551, 563, 574, 575, 633, 633, 650, 668, 678, 683, 1592, 1593, 1597, 1600, 3425, 3426, 3426, 3426, 3454, 3454, 3455, 3455, 3511, 3511, 3513, 3513], "frequencies_at_zone_boundary_cm-1": {"q = (0, 0, 1/2)": [37, 37, 44, 44, 61, 61, 80, 80, 81, 81, 103, 103, 108, 108, 138, 138, 140, 140, 152, 152, 154, 154, 175, 175, 182, 182, 215, 215, 225, 225, 272, 272, 298, 298, 310, 310, 355, 355, 374, 374, 385, 385, 395, 395, 448, 448, 488, 488, 492, 492, 498, 498, 498, 498, 538, 538, 546, 546, 550, 550, 575, 575, 633, 633, 675, 675, 678, 678, 1592, 1592, 1601, 1601, 3426, 3426, 3426, 3426, 3454, 3454, 3455, 3455, 3511, 3511, 3513, 3513], "q = (1/2, 0, 1/2)": [38, 38, 47, 47, 61, 61, 73, 73, 77, 77, 109, 109, 119, 119, 128, 128, 138, 138, 153, 153, 161, 161, 176, 176, 182, 182, 217, 217, 225, 225, 273, 273, 297, 297, 311, 311, 356, 356, 374, 374, 384, 384, 394, 394, 472, 472, 478, 478, 490, 490, 492, 492, 498, 498, 530, 530, 546, 546, 559, 559, 574, 574, 633, 633, 666, 666, 683, 683, 1592, 1592, 1600, 1600, 3426, 3426, 3426, 3426, 3454, 3454, 3455, 3455, 3511, 3511, 3513, 3513], "q = (1/2, 0, 0)": [44, 44, 46, 46, 67, 67, 78, 78, 81, 81, 102, 102, 106, 106, 137, 137, 143, 143, 145, 145, 149, 149, 176, 176, 204, 204, 214, 214, 231, 231, 270, 270, 298, 298, 310, 310, 354, 354, 366, 366, 391, 391, 395, 395, 464, 464, 479, 479, 491, 491, 492, 492, 497, 497, 528, 528, 548, 548, 567, 567, 574, 574, 634, 634, 658, 658, 683, 683, 1592, 1592, 1599, 1599, 3426, 3426, 3427, 3427, 3454, 3454, 3455, 3455, 3511, 3511, 3513, 3513], "q = (0, 1/2, 0)": [64, 64, 77, 77, 109, 109, 117, 117, 120, 120, 127, 127, 132, 132, 152, 152, 156, 156, 163, 163, 225, 225, 225, 225, 246, 246, 249, 249, 305, 305, 307, 307, 381, 381, 383, 383, 411, 411, 414, 414, 435, 435, 440, 440, 452, 452, 457, 457, 476, 476, 490, 490, 510, 510, 510, 510, 528, 528, 539, 539, 636, 636, 648, 648, 686, 686, 693, 693, 1526, 1526, 1526, 1526, 3424, 3424, 3425, 3425, 3449, 3449, 3449, 3449, 3522, 3522, 3522, 3522], "q = (0, 1/2, 1/2)": [64, 64, 73, 73, 112, 112, 118, 118, 120, 120, 125, 125, 132, 132, 150, 150, 157, 157, 163, 163, 224, 224, 229, 229, 243, 243, 250, 250, 303, 303, 307, 307, 380, 380, 382, 382, 412, 412, 415, 415, 431, 431, 440, 440, 455, 455, 460, 460, 478, 478, 492, 492, 505, 505, 509, 509, 530, 530, 540, 540, 636, 636, 648, 648, 684, 684, 695, 695, 1526, 1526, 1526, 1526, 3424, 3424, 3425, 3425, 3449, 3449, 3449, 3449, 3522, 3522, 3522, 3522], "q = (1/2, 1/2, 1/2)": [70, 70, 70, 70, 112, 112, 112, 112, 125, 125, 125, 125, 145, 145, 145, 145, 157, 157, 157, 157, 225, 225, 225, 225, 247, 247, 247, 247, 305, 305, 305, 305, 381, 381, 381, 381, 414, 414, 414, 414, 434, 434, 434, 434, 458, 458, 458, 458, 484, 484, 484, 484, 506, 506, 506, 506, 538, 538, 538, 538, 644, 644, 644, 644, 687, 687, 687, 687, 1526, 1526, 1526, 1526, 3425, 3425, 3425, 3425, 3449, 3449, 3449, 3449, 3522, 3522, 3522, 3522], "q = (1/2, 1/2, 0)": [71, 71, 71, 71, 112, 112, 112, 112, 124, 124, 124, 124, 144, 144, 144, 144, 157, 157, 157, 157, 225, 225, 225, 225, 247, 247, 247, 247, 306, 306, 306, 306, 382, 382, 382, 382, 414, 414, 414, 414, 436, 436, 436, 436, 455, 455, 455, 455, 483, 483, 483, 483, 508, 508, 508, 508, 537, 537, 537, 537, 644, 644, 644, 644, 687, 687, 687, 687, 1526, 1526, 1526, 1526, 3424, 3424, 3424, 3424, 3449, 3449, 3449, 3449, 3522, 3522, 3522, 3522]}, "dispersion_cm-1": {"(ζ, 0, 0)": {"ζ = 0": [0, 0, 0, 34, 78, 80, 81, 86, 87, 92, 102, 103, 116, 122, 122, 125, 139, 142, 144, 146, 146, 158, 171, 178, 191, 208, 214, 218, 229, 233, 265, 271, 299, 299, 305, 314, 351, 360, 365, 366, 390, 390, 391, 399, 451, 472, 472, 484, 489, 492, 492, 497, 497, 498, 527, 528, 551, 551, 563, 570, 575, 575, 633, 633, 650, 668, 678, 683, 1592, 1593, 1597, 1602, 3426, 3426, 3426, 3428, 3454, 3454, 3455, 3455, 3511, 3511, 3513, 3513], "ζ = 1/4*": [24, 26, 30, 44, 65, 81, 81, 84, 88, 91, 94, 96, 113, 115, 131, 133, 141, 143, 144, 145, 146, 156, 174, 177, 195, 207, 214, 216, 230, 233, 267, 271, 298, 298, 307, 313, 352, 358, 366, 366, 391, 391, 392, 398, 456, 470, 473, 484, 490, 492, 492, 495, 497, 497, 527, 528, 549, 550, 564, 569, 574, 575, 633, 633, 653, 665, 681, 683, 1592, 1593, 1598, 1601, 3426, 3426, 3427, 3428, 3454, 3454, 3455, 3455, 3511, 3511, 3513, 3513], "ζ = 1/2": [44, 44, 46, 46, 67, 67, 78, 78, 81, 81, 102, 102, 106, 106, 137, 137, 143, 143, 145, 145, 149, 149, 176, 176, 204, 204, 214, 214, 231, 231, 270, 270, 298, 298, 310, 310, 354, 354, 366, 366, 391, 391, 395, 395, 464, 464, 479, 479, 491, 491, 492, 492, 497, 497, 528, 528, 548, 548, 567, 567, 574, 574, 634, 634, 658, 658, 683, 683, 1592, 1592, 1599, 1599, 3426, 3426, 3427, 3427, 3454, 3454, 3455, 3455, 3511, 3511, 3513, 3513]}, "(0, ζ, 0)": {"ζ = 0": [0, 0, 0, 34, 70, 78, 80, 81, 87, 92, 102, 103, 122, 122, 125, 128, 139, 144, 146, 146, 157, 158, 159, 171, 178, 191, 208, 214, 229, 233, 265, 273, 299, 299, 305, 314, 351, 360, 366, 374, 390, 390, 391, 399, 440, 451, 472, 484, 489, 492, 492, 497, 498, 498, 528, 532, 551, 551, 556, 563, 575, 628, 633, 633, 650, 668, 678, 683, 1592, 1593, 1597, 1600, 3425, 3426, 3426, 3426, 3453, 3454, 3455, 3455, 3511, 3512, 3513, 3513], "ζ = 1/4*": [49, 52, 59, 83, 87, 88, 93, 93, 107, 109, 115, 119, 132, 138, 142, 145, 148, 151, 169, 169, 183, 192, 193, 199, 204, 205, 236, 237, 295, 297, 299, 301, 329, 338, 351, 353, 353, 362, 386, 390, 417, 422, 428, 435, 442, 450, 453, 458, 459, 470, 488, 493, 503, 504, 531, 533, 535, 538, 546, 571, 629, 638, 642, 647, 657, 675, 675, 676, 1560, 1560, 1562, 1565, 3425, 3425, 3425, 3426, 3451, 3451, 3452, 3452, 3517, 3517, 3517, 3518], "ζ = 1/2": [64, 64, 77, 77, 109, 109, 117, 117, 120, 120, 127, 127, 132, 132, 152, 152, 156, 156, 163, 163, 225, 225, 225, 225, 246, 246, 249, 249, 305, 305, 307, 307, 381, 381, 383, 383, 411, 411, 414, 414, 435, 435, 440, 440, 452, 452, 457, 457, 476, 476, 490, 490, 510, 510, 510, 510, 528, 528, 539, 539, 636, 636, 648, 648, 686, 686, 693, 693, 1526, 1526, 1526, 1526, 3424, 3424, 3425, 3425, 3449, 3449, 3449, 3449, 3522, 3522, 3522, 3522]}, "(0, 0, ζ)": {"ζ = 0": [0, 0, 0, 34, 70, 78, 80, 81, 87, 98, 102, 103, 116, 122, 122, 125, 139, 142, 144, 146, 146, 159, 171, 178, 183, 198, 208, 214, 229, 233, 265, 271, 299, 299, 305, 314, 351, 360, 365, 366, 390, 391, 391, 399, 440, 456, 484, 489, 492, 492, 497, 497, 498, 498, 528, 532, 546, 551, 551, 563, 575, 575, 633, 633, 668, 673, 678, 683, 1592, 1593, 1600, 1601, 3425, 3426, 3426, 3426, 3453, 3455, 3455, 3455, 3511, 3511, 3513, 3513], "ζ = 1/4*": [22, 24, 29, 38, 64, 71, 80, 80, 87, 96, 98, 104, 104, 114, 133, 138, 139, 139, 144, 150, 151, 158, 173, 177, 180, 191, 212, 215, 227, 229, 268, 272, 298, 298, 307, 313, 352, 358, 369, 369, 388, 388, 392, 398, 443, 454, 485, 490, 492, 492, 498, 498, 498, 498, 531, 536, 543, 550, 551, 558, 575, 575, 633, 633, 671, 674, 678, 681, 1592, 1593, 1600, 1601, 3426, 3426, 3426, 3426, 3454, 3454, 3455, 3455, 3511, 3511, 3513, 3513], "ζ = 1/2": [37, 37, 44, 44, 61, 61, 80, 80, 81, 81, 103, 103, 108, 108, 138, 138, 140, 140, 152, 152, 154, 154, 175, 175, 182, 182, 215, 215, 225, 225, 272, 272, 298, 298, 310, 310, 355, 355, 374, 374, 385, 385, 395, 395, 448, 448, 488, 488, 492, 492, 498, 498, 498, 498, 538, 538, 546, 546, 550, 550, 575, 575, 633, 633, 675, 675, 678, 678, 1592, 1592, 1601, 1601, 3426, 3426, 3426, 3426, 3454, 3454, 3455, 3455, 3511, 3511, 3513, 3513]}}, "density_of_states": {"bin_width_cm-1": 200, "percent_of_modes": [28, 20, 24, 9, 0, 0, 0, 5, 0, 0, 0, 0, 0, 0, 0, 0, 0, 14]}, "mean_frequency_cm-1": 841, "mean_frequency_by_element_cm-1": {"K": 112, "Mg": 332, "N": 434, "H": 1525}, "debye_temperature_of_the_mean_frequency_K": 1613, "widest_gap_cm-1": 1822, "branch_groups": [{"branches": 68, "range_cm-1": [0, 695], "kinetic_energy_percent": {"N": 34, "H": 31, "K": 18, "Mg": 18}}, {"branches": 4, "range_cm-1": [1526, 1602], "kinetic_energy_percent": {"H": 92}}, {"branches": 4, "range_cm-1": [3424, 3428], "kinetic_energy_percent": {"H": 93}}, {"branches": 4, "range_cm-1": [3449, 3455], "kinetic_energy_percent": {"H": 95}}, {"branches": 4, "range_cm-1": [3511, 3522], "kinetic_energy_percent": {"H": 92}}], "zero_point_energy_meV_per_atom": 156.4, "vibrational_free_energy_meV_per_atom": {"50 K": 156, "100 K": 154, "200 K": 146, "298 K": 131, "600 K": 55, "1000 K": -92}, "vibrational_entropy_J_per_K_mol_atoms": {"50 K": 1.6, "100 K": 5.0, "200 K": 11.8, "298 K": 17.5, "600 K": 29.9, "1000 K": 40.2}, "isochoric_heat_capacity_J_per_K_mol_atoms": {"50 K": 3.1, "100 K": 7.0, "200 K": 12.7, "298 K": 15.8, "600 K": 19.3, "1000 K": 21.1}, "isochoric_specific_heat_at_298_K_J_per_g_K": 1.17, "mean_on_site_force_constant_N_per_m": {"K": 37, "Mg": 194, "N": 441, "H": 246}, "rms_displacement_along_one_axis_at_298_K_Å": {"K": 0.169, "Mg": 0.116, "N": 0.14, "H": 0.23}, "rms_displacement_along_one_axis_at_0_K_Å": {"K": 0.069, "Mg": 0.056, "N": 0.073, "H": 0.165}, "rms_displacement_by_axis_at_298_K_Å": {"K": {"a": 0.177, "b": 0.145, "c": 0.182}, "Mg": {"a": 0.123, "b": 0.099, "c": 0.123}, "N": {"a": 0.154, "b": 0.126, "c": 0.14}, "H": {"a": 0.243, "b": 0.219, "c": 0.228}}}, "structure": {"cell": {"a": 9.433, "b": 3.649, "c": 9.788}, "sites": [["K", "4c", 0.2372, 0.25, 0.1713], ["Mg", "4c", 0.4617, 0.25, 0.896], ["N", "4c", 0.0068, 0.25, 0.8106], ["N", "4c", 0.1245, 0.25, 0.4586], ["H", "4c", 0.2328, 0.25, 0.4602], ["H", "8d", 0.0428, 0.0328, 0.8657]], "relaxed_in": "r²SCAN", "starting_structure": "a measured one, of the deuterated compound, from the Crystallography Open Database"}, "ground_state": {"method": "r²SCAN", "program": "dft", "energy_above_hull_meV_per_atom": 0, "magnetic_order": "none"}, "notes_on_the_results": {"notes": ["The optical frequencies at Γ are without the shift of the longitudinal modes, which takes none above the highest.", "The zone's boundary is listed only where a wave doubles the cell. The softest mode there has 69% of its kinetic energy on K, 17% on N and 10% on Mg, and moves the atoms mostly along a."]}, "run_times": {"this_property": ["r²SCAN single point (28 atoms, 96 k-points): 24 s on 4 vCPUs (AMD EPYC).", "r²SCAN single point, 109 runs: from 10 s (28 atoms, 96 k-points) to 40 s (56 atoms, 48 k-points) on 16 vCPUs, summing to 44 min.", "r²SCAN DFPT permittivity and Born charges with their ground state (28 atoms, 40 k-points, further k-points of its own for the field's response): 23 s on 16 vCPUs (AMD EPYC).", "phonopy, phonon spectrum and thermal properties from given force constants (28 atoms): 6 s on 4 vCPUs (AMD EPYC).", "phonopy, phonon density of states from given force constants (28 atoms): 3 s on 4 vCPUs (AMD EPYC).", "phonopy, phonon dispersion from given force constants (28 atoms): 3 s on 4 vCPUs (AMD EPYC).", "Together these used 12 vCPU-hours."]}}